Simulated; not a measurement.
{"formula": "Ba2MgGe2O7", "space_group": "P-42_1m", "property": "point defect", "of": {"defect": "Ba vacancy"}, "method": {"name": "r²SCAN supercell at one k-point, searched from several starting structures in PBEsol, corrected for its size, and set against HSE06's band edges", "program": "VASP 6.6.1, with our DFT code for the band edges and the permittivity, and pydefect 0.10.1 for the correction"}, "notes": ["Charges from +4 to −2 were calculated, in a supercell of 48 atoms whose images lie 10.1 Å apart. There, at one mean-value k-point, away from Γ, VASP relaxed 45 defect structures with PBEsol, and then, with r²SCAN, the best at each charge that the defect held. A relaxation stops, often at its first step in the second functional, once it is predicted to gain under 4 meV more in the first or 8 meV in the second, and that gain is counted. One that runs out of steps may have up to 50 meV left. The size correction (after Kumagai and Oba) uses a static permittivity of 7.7 to 8.9 by axis.", "Only the nearest neighbours are listed, so longer bonds may be left out.", "The remaining notes are on the crystal's structure and ground state.", "The gap in r²SCAN is typically 20 to 30% too narrow, by our tests."], "caution": "Some of these results are doubtful; see the notes after them.", "structure": {"cell": {"a": 8.388, "c": 5.562}, "sites": [["Ba", "4e", 0.1651, 0.6651, 0.4911], ["Mg", "2a", 0, 0, 0], ["Ge", "4e", 0.3589, 0.8589, 0.0421], ["O", "2c", 0, 0.5, 0.8394], ["O", "4e", 0.3612, 0.8612, 0.7315], ["O", "8f", 0.0792, 0.1829, 0.8142]], "relaxed_in": "r²SCAN", "starting_structure": "a calculated one from the Materials Project"}, "values": {"stable_charges": null, "transition_levels": null, "formation_energy_with_fermi_level_at_valence_band_top_eV": null, "formation_energy_with_fermi_level_in_mid_gap_eV": null}, "ground_state": {"method": "r²SCAN", "program": "our DFT code", "energy_above_hull_meV_per_atom": 0, "magnetic_order": "none"}, "notes_on_the_results": {"notes": ["The band edges are HSE06's, by our DFT code, 5.5 eV apart. Aligned by the mean electrostatic potential, HSE06's valence-band top lies 0.80 eV below r²SCAN's, and its conduction-band bottom 0.33 eV above r²SCAN's, whose gap is 4.39 eV with the supercell's settings. Unless it is said below, a deep level stays put while those edges move, so its depth changes by that edge's shift.", "The defect's levels aren't settled, since at a charge of +2 the whole cell rearranged. Started from the same rearrangement, the perfect supercell gains nothing that matters in PBEsol, so the rearrangement is the defect's own, and reaches too far for this cell.", "The study goes on without counting those runs of the defect, so none of the numbers below is settled. As the Fermi level rises through the gap, the defect's charge goes from +2 to −1, then −2. (+2/−1) isn't settled: at a charge of +1, no state was found that holds its electron, but with a calculated band mass of 0.42 free-electron masses that would be bound too tightly for a hydrogen-like model. Whatever that state's energy, the charges +2 and 0 cross 0.38 eV above the valence-band top and 5.14 eV below the conduction-band bottom. (−1/−2) lies 2.24 eV above the valence-band top and 3.28 eV below the conduction-band bottom: its hole traps itself on a single O (one with 2 Ba and 1 Ge neighbours). That comes from the closed shell's own orbital, counted from the band edge, which avoids the self-interaction that spreads such a carrier. This level moves with that edge, so HSE06's shift is no part of its depth.", "At a charge of −2, its 8 nearest O (at first 2.68 to 3.01 Å away) move by up to 0.4 Å outwards and 0.2 Å inwards. At a charge of +2, one O atom nearby moves 3.2 Å, into the empty site, and then has 2 O at 1.48 Å. At a charge of −1 the defect has the trapped hole. 83% of its orbital is on one O, with 7% on another O nearby. The first O's bond to Ge, of 1.72 Å, lengthens by 0.08 Å, and its 2 bonds to Ba, of 2.71 Å, lengthen by 0.17 Å.", "Formation energy, not settled: 2.43 eV with the Fermi level in mid-gap (4.66 eV at the valence-band top and −3.09 eV at the conduction-band bottom), under the conditions of growth that favour the defect most, with a chemical potential, counted from the element at 0 K, of −5.80 eV for Ba, in equilibrium with O₂ gas at 1000 K and 1 bar, solid Mg₂GeO₄ from the Materials Project and solid BaGe₄O₉ from the Materials Project. Under the conditions that favour it least, it costs 2.54 eV more. Where the energy is below zero, the defect would form until it had moved the Fermi level.", "At a charge of −1 the defect can capture an electron from the conduction-band bottom, which frees 3.28 eV. Its luminescence isn't settled, since its levels aren't, so these numbers are only for information. The atoms then move, by 3.5 amu^½ Å in mass-weighted distance, and give 1.21 eV to phonons, so the emission peaks at 2.06 eV. Of that relaxation, 0.48 eV is the correction for the cell's size, mostly for the ions' polarisation beyond it. The motion and its forces are only those within the cell. By the forces that set off that motion, the phonons' mean energy is 57 meV, and so the Huang–Rhys factor is 21. That makes the band 0.62 eV wide at half its height in the cold, and 0.69 eV at 300 K. The two states' parabolas cross 0.88 eV up, which is the classical barrier to capture without light. Any error in HSE06's gap passes into these energies.", "At a charge of +4, +2 and 0 at least one starting structure didn't settle, or rearranged the whole cell, and is left out. At a charge of 0 or above, the vacancy's holes can bond the anions around it in many ways. So further starting structures brought those anions together, or moved one towards the empty site. The most promising new structures, if any, were also relaxed in r²SCAN, and count where it finds them clearly lower. A still lower one isn't ruled out.", "These further numbers aren't settled. Another state at a charge of +2 isn't counted, since the whole cell rearranged. A state at a charge of +1 isn't counted, since this method can't put a further, loosely held hole on the same footing as the trapped first one. If they are counted, then by r²SCAN's own states, at +2, +1, 0, −1 and −2, without the trapped one, (+2/0) lies 1.14 eV above the valence-band top, and the metastable (+2/+1) lies 1.91 eV above the valence-band top. A carrier in a wide orbital is counted from its band edge there, and moves with it from r²SCAN to HSE06. The energy of so spread a hole depends on the cell. At its one k-point, the perfect crystal's highest filled level lies 0.06 eV below the valence-band top."], "on_the_method": {"known_error": "This sort of defect wasn't checked systematically, but donors' levels deeper than 0.1 eV were 0.4 eV from measured ones on average, and anion vacancies' 0.6 eV; formation energies were 0.5 eV off for Schottky and Frenkel pairs, nearly all in halides, and a like calculation of neutral oxygen vacancies was 0.8 eV off."}}, "run_times": {"this_property": ["Our DFT code, r²SCAN single point (24 atoms, 24 k-points): 16 s on 4 vCPUs (AMD EPYC).", "Our DFT code, HSE06 single point with band energies (24 atoms, 16 k-points, bands at 1 k-point): 65 s on 16 vCPUs (AMD EPYC).", "Our DFT code, r²SCAN single point with band energies (24 atoms, 54 k-points, bands at 4 k-points): 25 s on 4 vCPUs (AMD EPYC).", "Our DFT code, r²SCAN DFPT Γ-point phonons, permittivity and Born charges with their ground state (24 atoms, 24 k-points, further k-points of its own for the field's response): 76 s on 16 vCPUs (AMD EPYC).", "pydefect, finite-size charge corrections, 48 runs: 2 to 3 s each on 4 vCPUs (AMD EPYC), summing to 1.8 min.", "Its runs, timed or not, include those on the perfect crystal, and any on an element, but not those behind its hull of competing phases."]}}